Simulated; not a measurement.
{"formula": "Mg3Si6P8", "space_group": "P4_332", "property": "point defect", "of": {"defect": "O on P's site", "site": ["P", "24e", 0.1117, 0.1374, 0.3757]}, "method": {"name": "r²SCAN supercell at one k-point, searched from several starting structures in PBEsol, corrected for its size, and set against HSE06's band edges", "program": "VASP 6.6.1, with our DFT code for the band edges and the permittivity, and pydefect 0.10.1 for the correction"}, "notes": ["Charges from +1 to −1 were calculated, in a supercell of 68 atoms whose images lie 11.3 Å apart. There, at one mean-value k-point, away from Γ, VASP relaxed twelve defect structures with PBEsol, and then, with r²SCAN, the best at each charge that the defect held. A relaxation stops, often at its first step in the second functional, once it is predicted to gain under 4 meV more in the first or 8 meV in the second, and that gain is counted. One that runs out of steps may have up to 50 meV left. The size correction (after Kumagai and Oba) uses a static permittivity of 10.9. Of two sites it is on the one that is lowest at a charge of +1, by 1.69 eV in PBEsol. Its other charges were started only there, and on another site its levels may differ.", "O₂ is taken as no richer than at 1000 K and 1 bar, and all else is at 0 K.", "The remaining notes are on the crystal's structure and ground state.", "The gap in r²SCAN is typically 20 to 30% too narrow, by our tests."], "caution": "Some of these results are doubtful; see the notes after them.", "values": {"host_band_gap_eV": 2.69, "stable_charges": [1, -1], "transition_levels": [{"charges": "+1/-1", "above_valence_band_eV": 1.86, "below_conduction_band_eV": 0.83}], "formation_energy_with_fermi_level_at_valence_band_top_eV": {"+1": 0.23, "0": 2.5, "-1": 3.94}, "formation_energy_with_fermi_level_in_mid_gap_eV": 1.57, "growth_for_these_energies": {"favours_the_defect": "most", "chemical_potentials_from_elements_at_0_K_eV": {"O": -4.7, "P": -0.36}, "in_equilibrium_with": ["the phases into which the crystal would decompose, in its place", "elemental Si", "solid MgSiP₂ from the Materials Project", "solid Mg₂SiO₄ from the Materials Project"]}, "capture_of_a_carrier": {"charge_before": -1, "captures": "hole", "zero_phonon_line_eV": 1.44, "relaxation_energy_eV": 0.8, "mean_phonon_energy_meV": 23, "huang_rhys_factor": 35.2, "classical_barrier_to_nonradiative_capture_eV": 0.13, "emission_peak_if_radiative_eV": 0.64, "emission_width_at_300_K_eV": 0.49}}, "structure": {"cell": {"a": 11.287}, "sites": [["Mg", "4a", 0.125, 0.125, 0.125], ["Mg", "8c", 0.4888, 0.4888, 0.4888], ["Si", "24e", 0.049, 0.3198, 0.4205], ["P", "8c", 0.3537, 0.3537, 0.3537], ["P", "24e", 0.1117, 0.1374, 0.3757]], "relaxed_in": "r²SCAN", "starting_structure": "a calculated one from the Open Quantum Materials Database"}, "ground_state": {"method": "r²SCAN", "program": "our DFT code", "energy_above_hull_meV_per_atom": 8, "magnetic_order": "none"}, "notes_on_the_results": {"notes": ["Aligned by the mean electrostatic potential, HSE06's valence-band top lies 0.32 eV below r²SCAN's, and its conduction-band bottom 0.13 eV above r²SCAN's, whose gap is 2.24 eV with the supercell's settings. Unless it is said below, a deep level stays put while those edges move, so its depth changes by that edge's shift.", "The level (+1/−1) takes more than one electron at once (negative U), and there the charge 0 lies 0.42 eV higher.", "At a charge of +1, it has 2 Si at 1.77 Å and 1 Mg at 2.17 Å, where P had 2 Si at 2.23 Å and 1 Mg at 2.51 Å, and lies 0.9 Å off the site. At a charge of −1, it has 1 Si at 1.66 Å and 1 Mg at 2.06 Å, where P had 2 Si at 2.23 Å and 1 Mg at 2.51 Å (of which 1 Si is now 2.98 Å away), and lies 0.9 Å off the site, and one Mg atom has moved 0.9 Å towards the defect's site.", "These energies put the crystal 8 meV per atom above its competing phases of other formulas, which is within the functional's error, so it is taken as level with them, which narrows the chemical potentials' range or fixes them.", "At a charge of −1 the defect can capture a hole from the valence-band top, which frees 1.44 eV. The atoms then move, by 9.0 amu^½ Å in mass-weighted distance, and give 0.80 eV to phonons, so the emission peaks at 0.64 eV. Of that relaxation, 0.05 eV is the correction for the cell's size, mostly for the ions' polarisation beyond it. The motion and its forces are only those within the cell. By the forces that set off that motion, the phonons' mean energy is 23 meV, and so the Huang–Rhys factor is 35. That makes the band 0.32 eV wide at half its height in the cold, and 0.49 eV at 300 K. The two states' parabolas cross 0.13 eV up, which is the classical barrier to capture without light. Any error in HSE06's gap passes into these energies. This capture is at the level (0/−1), 1.44 eV above the valence-band top and 1.25 eV below the conduction-band bottom. That isn't among the levels above, since the state at a charge of 0 misses being stable by 0.42 eV where it comes nearest. In that state, with one unpaired electron and 43% of the atoms' spin on two Si and one O, it has 2 Si at 1.77 to 1.81 Å and 1 Mg at 2.08 Å, where P had 2 Si at 2.23 Å and 1 Mg at 2.51 Å, and lies 0.9 Å off the site. Stiff modes rule the phonons' mean energy, so the Huang–Rhys factor is a lower bound. In our tests in GaN, this method's emission peaks were 0.15 to 0.9 eV too low.", "Only the nearest neighbours are listed, so longer bonds may be left out. HSE06 often makes so wide a gap too narrow, by a few tenths of an eV or, in the widest, by over 2 eV, so levels may lie further from one edge or both than is given, and one just inside the true gap may be missed. The edges' error also passes into the formation energies of charged states, and of those with a shallow or localised carrier."], "on_the_method": {"known_error": "Twenty donors' levels were 0.15 eV from measured ones on average, but the seven deeper than 0.1 eV were 0.4 off and the worst 1.4; formation energies were 0.5 eV off for Schottky and Frenkel pairs, nearly all in halides, and a like calculation of neutral oxygen vacancies was 0.8 eV off."}}, "run_times": {"this_property": ["Our DFT code, r²SCAN single point (68 atoms, 2×2×2 k-mesh): 41 s on 4 vCPUs (Intel Xeon).", "Our DFT code, HSE06 single point with band energies (68 atoms, 4 k-points, bands at 3 k-points): 6.2 min on 32 vCPUs (Intel Xeon).", "Our DFT code, r²SCAN single point with band energies (68 atoms, 3×3×3 k-mesh, bands at 4 k-points): 40 s on 16 vCPUs (Intel Xeon).", "Our DFT code, r²SCAN DFPT Γ-point phonons, permittivity and Born charges with their ground state (68 atoms, 3×3×3 k-mesh, further k-points of its own for the field's response): 6.9 min on 16 vCPUs (Intel Xeon).", "pydefect, finite-size charge corrections, 12 runs: 2 to 3 s each on 4 vCPUs (Intel Xeon), summing to 25 s.", "Its runs, timed or not, include those on the perfect crystal, and any on an element, but not those behind its hull of competing phases."]}}